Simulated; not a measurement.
{"formula": "CaInMoF6", "space_group": "P-31c", "property": "orbital make-up of the electronic states", "method": {"name": "r²SCAN+U (U = 2.7 eV on Mo), with Löwdin's projections of the states", "program": "our DFT code", "known_error": "In our tests on eleven compounds of Cr to Ni, VASP's U, which acts on other orbitals than our DFT code's, gave the d states 1 to 9 points more of the valence edge, in one made the lowest empty state another band's, and moved the d states' centre up by up to 0.4 eV and the anion's p down by up to 0.6 in the five where those were compared, while another choice of orbitals often changes a share by 10 to 60% of itself."}, "notes": ["Our DFT code projects the states on free atoms' orbitals, made orthogonal by Löwdin's method, and our own script averages over energy, so counts and shares are approximate.", "A shell's centre is the mean energy of the middle 80% of its filled states, over all its element's atoms, and its marks are the means around their 10% and 90% points. Its count includes its share of the bonds, so a formally empty shell has one too.", "What a shell has below the lowest energy that is counted, as in the 2s bands of N, O and F, is left out, so its count can be short.", "Energies are from the valence-band top, and states are counted down to −12 eV, or −17 for In 5s. A shell may have gaps between its marks, so its centre is a mean and needn't be a level. Weight in a distant band can pull a mark far out, and the centre too.", "The U lowers the filled states of the shell that it acts on and raises the empty ones, so these figures depend on its size.", "The shares of the highest filled and the lowest empty state are means over any states that are degenerate with them. Those within 0.3 eV can differ, since a flatter band nearby can outweigh that state.", "The rest of the states lies in shells that aren't named, such as most elements' outer s, or in no orbital, as between the atoms. Most metals' empty p shells aren't projected on, so their neighbours' counts and shares take in part of that weight.", "The empty d shell of Ca is projected on for the shares, and not for the counts.", "The d shell of Ca is wide enough to take in part of the neighbours' states, so its weight in the filled states can be too high.", "These states are calculated without spin–orbit coupling, which would split In 5p.", "The remaining notes are on the crystal's structure and ground state.", "The gap in r²SCAN+U may be too narrow, but a U on Mo or W can also open a gap in a crystal that is really a metal.", "r²SCAN+U can choose the wrong magnetic order, or give one to a crystal that really has none."], "caution": "The crystal's structure or ground state is in some doubt; see the notes after the results.", "structure": {"cell": {"a": 5.905, "c": 11.023}, "sites": [["Ca", "2c", "1/3", "2/3", 0.25], ["In", "2b", 0, 0, 0], ["Mo", "2d", "2/3", "1/3", 0.25], ["F", "12i", 0.0244, 0.3808, 0.6505]], "relaxed_in": "r²SCAN+U (U = 2.7 eV on Mo)", "starting_structure": "a calculated one from the Alexandria database"}, "values": {"filled_shells": {"In 5s": {"electrons_per_atom": 1.9, "centre_eV": -1.34, "lower_mark_eV": -5.4, "upper_mark_eV": -0.4}, "In 5p": {"electrons_per_atom": 0.3, "centre_eV": -4.87, "lower_mark_eV": -5.9, "upper_mark_eV": -2.8}, "Mo 4d": {"electrons_per_atom": 3.9, "centre_eV": -2.81, "lower_mark_eV": -6.0, "upper_mark_eV": -0.4}, "F 2p": {"electrons_per_atom": 5.7, "centre_eV": -4.62, "lower_mark_eV": -5.8, "upper_mark_eV": -3.6}}, "shares_within_0.3_eV_of_the_valence_band_top_percent": {"Mo 4d": 40, "F 2p": 29, "In 5s": 27, "Ca 3d": 1, "the rest": 3}, "shares_within_0.3_eV_of_the_conduction_band_bottom_percent": {"In 5p": 56, "Mo 4d": 18, "F 2p": 4, "Ca 3d": 3, "the rest": 18}, "shares_of_the_highest_filled_state_percent": {"Mo 4d": 36, "In 5s": 31, "F 2p": 31, "the rest": 1}, "shares_of_the_lowest_empty_state_percent": {"In 5p": 58, "Mo 4d": 15, "Ca 3d": 3, "F 2p": 3, "the rest": 20}, "other_spins_edge_below_the_valence_band_top_eV": 0.51, "other_spins_edge_above_the_conduction_band_bottom_eV": 0.21, "top_and_bottom_have_opposite_spins": false}, "ground_state": {"method": "r²SCAN+U", "program": "our DFT code", "energy_above_hull_meV_per_atom": 93, "magnetic_order": "ferromagnetic", "kind_of_order_is_decided_in_this_method": false}, "notes_on_the_results": {"notes": ["The remaining notes are on the crystal's structure and ground state.", "The lowest calculated mixture of competing phases rests on the fitted energy of Mo, with which that metal's compounds are usually off by 0.1 eV for each of its atoms, and seldom by over 0.3. Alloys and other metal-rich compounds of Mo are left out in r²SCAN+U, and one of them might lower the mixture.", "The magnetic order is undecided, since the lowest states are too close to rank with confidence.", "The gap depends on the order: in r²SCAN+U and on the same k-points, another state, with opposed spins and no net moment, has a gap that is 0.25 eV wider."]}, "run_times": {"this_property": ["Our DFT code, r²SCAN+U single point with density of states, 2 runs (18 atoms, 75 k-points, 605-point k-mesh for the density of states, spin-polarised): 37 to 39 s each on 16 vCPUs (AMD EPYC).", "Of these, the runs added for the analysis of the shells (methods run: r²SCAN+U) used 10 vCPU-minutes.", "Of these, the runs added for the analysis of the band edges (methods run: r²SCAN+U) used 9.9 vCPU-minutes.", "A calculation may also rest on runs that weren't added for it."]}}